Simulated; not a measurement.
{"formula": "AcP5", "space_group": "P2_1/m", "property": "refractive index and optical absorption", "method": {"name": "r²SCAN by independent particles, moved to HSE06's gap, without excitons, local fields, phonons or spin–orbit coupling", "program": "dft", "known_error": "In our tests on 54 crystals with direct gaps over 1.2 eV, it missed the refractive index measured below the gap by 3% on average, while Abbe numbers were about a quarter too high, and absorption near the edge was often only half the measured."}, "notes": ["Coordinates of k are in the reciprocal axes of the conventional cell."], "caution": "Some of these results are doubtful; see the notes after them.", "structure": {"cell": {"a": 5.226, "b": 9.822, "c": 5.657, "beta": 103.29}, "sites": [["Ac", "2e", 0.0259, 0.25, 0.3645], ["P", "2e", 0.3129, 0.25, 0.9253], ["P", "4f", 0.3074, 0.5367, 0.3942], ["P", "4f", 0.3868, 0.5878, 0.0475]], "relaxed_in": "r²SCAN", "starting_structure": "a calculated one from the Alexandria database"}, "values": {"refractive_index_at_long_wavelengths": 3.14, "electronic_permittivity": 9.83, "refractive_index_at_589_nm": 3.59, "refractive_index_at_589_nm_by_polarisation": {"nearly perpendicular to the bc plane": 3.45, "at 4° from c": 3.68, "along b": 3.64}, "birefringence_at_long_wavelengths": 0.28, "birefringence_at_589_nm": 0.222, "abbe_number": null, "onset_of_direct_absorption_at_1_per_μm_eV": 1.34, "onset_above_band_gap_eV": 0.85, "onset_of_direct_absorption_at_10_per_μm_eV": 2.23, "direct_absorption_at_589_nm_per_μm": 7.8, "efficiency_of_an_ideal_solar_cell_0.5_μm_thick_by_direct_absorption_percent": 6.8}, "ground_state": {"method": "r²SCAN", "program": "dft", "energy_above_hull_meV_per_atom": 0, "magnetic_order": "none"}, "notes_on_the_results": {"notes": ["Every transition is moved up by 0.40 eV, which makes the least direct gap 1.19 eV, as in HSE06. The band gap in HSE06 is 0.49 eV, and without phonons nothing is absorbed between the two.", "The transition across r²SCAN's least direct gap, at the zone-boundary point k = (0.5, 0, 0), is weak: its Kane energy 2|p|²/m is 0.30 eV, as a mean over polarisations. The first transition at that point whose mean Kane energy is 1 eV or more lies 1.33 eV higher.", "Some polarisation reaches 1 per μm at 1.32 eV, and at 1.70 eV all of them do, a spread of 0.38 eV. The first polarisation lies nearly perpendicular to the ab plane and the last nearly perpendicular to the bc plane, 73° apart.", "Up to 8 eV, the mean ε₂, smoothed by 0.1 eV, has peaks of 13 at 4.5 eV and 13 at 5.7 eV.", "Light of 589 nm lies above the direct gap, so the index there is the real part of a complex one, which we haven't tested and which can change fast with the wavelength. The mean index rises by 0.0409 from 656 to 486 nm, for an Abbe number of 63.4, which doesn't count, since the crystal absorbs at or near those wavelengths.", "Sunlight (AM1.5G) offers 66.8 mA/cm² above the band gap of 0.49 eV, of which a film 500 nm thick on a mirror, with no reflection at its front, absorbs 34.1 by direct transitions. With only the radiative loss of a perfect absorber with that gap, a film's efficiency would be 6.8%. With so indirect a gap a real film also absorbs with a phonon's help, as silicon does, and could be far more efficient.", "The onsets share the error of HSE06's gap. In our tests on 27 semiconductors to which it gave under 1 eV, HSE06 missed the measured gap by 0.2 eV on average.", "The remaining notes are on the crystal's structure and ground state.", "In r²SCAN, a gap as narrow as this crystal's is often half the real one, or less."]}, "run_times": {"this_property": ["HSE06 single point with band energies (12 atoms, 60 k-points, bands at 5 k-points): 56 s on 16 vCPUs (Intel Xeon).", "r²SCAN single point with independent-particle optics, 2 runs (12 atoms, 126 k-points): 46 s (1 k-point for the optics, 42 empty bands) and 23 min (77 empty bands, k·p interpolation between the k-points) on 4 vCPUs (Intel Xeon).", "Together these used 1.9 vCPU-hours."]}}